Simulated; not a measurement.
{"formula": "Ti2NiCu", "space_group": "P4/mmm", "property": "electric field gradients and quadrupole couplings", "method": {"name": "r²SCAN", "program": "our DFT code", "known_error": "In our tests on 74 crystals, none a known magnet or with a U, 83 quadrupole couplings lay typically 10% from the measured ones, but small ones can be far off, and in four salts with nearly degenerate d orbitals Fe's Mössbauer splittings were mostly 1.6 to 3 times too large."}, "notes": ["The gradients are for atoms at rest. Vzz is the tensor's principal value of largest size. A coupling is the size of eQVzz/h, for the isotope's tabulated quadrupole moment Q (Stone, IAEA, INDC(NDS)-0833, 2021).", "The gradient at Ni is less sure than the known error says. In our repeats of gradients over 0.3 × 10²¹ V/m² that passed our other checks, our DFT code's and VASP's sizes differed by over a quarter at 17 of 48 sites of Ni and 12 of 44 of Ir, against 4% of all others.", "The gradients are those of the magnetic state, whose order, uneven filling of the orbitals or slight distortion can give a site a gradient or an asymmetry that the structure's symmetry forbids. Where it makes a site's atoms differ, the largest is given. An NQR line leaves out the hyperfine field of that order, which would split it.", "The remaining notes are on the crystal's structure and ground state.", "r²SCAN can give a metal moments that are too large, or that the real one lacks, and can choose the wrong order."], "caution": "Some of these results are doubtful; see the notes after them.", "structure": {"cell": {"a": 2.967, "c": 6.298}, "sites": [["Ti", "2g", 0, 0, 0.2426], ["Ni", "1c", 0.5, 0.5, 0], ["Cu", "1d", 0.5, 0.5, 0.5]], "relaxed_in": "r²SCAN", "starting_structure": "a calculated one from the Materials Project"}, "values": {"sites": {"Ti": {"Vzz_1e21_V_per_m2": 0.96, "asymmetry": 0.0, "isotope": "49Ti", "quadrupole_coupling_size_MHz": 5.73, "highest_NQR_line_MHz": 1.23}, "Ni": {"Vzz_1e21_V_per_m2": 0.92, "asymmetry": 0.0, "isotope": "61Ni", "quadrupole_coupling_size_MHz": 3.61, "highest_NQR_line_MHz": 1.81}, "Cu": {"Vzz_1e21_V_per_m2": 1.66, "asymmetry": 0.0, "Vzz_axis": "along c", "isotope": "63Cu", "quadrupole_coupling_size_MHz": 8.81, "highest_NQR_line_MHz": 4.4}}}, "ground_state": {"method": "r²SCAN", "program": "our DFT code", "energy_above_hull_meV_per_atom": 76, "magnetic_order": "antiferromagnetic", "kind_of_order_is_decided_in_this_method": false}, "notes_on_the_results": {"notes": ["By Löwdin's projections, Cu's d orbitals hold 9.65 electrons, and dxy + dx²−y² − (dxz + dyz)/2 − dz² is +0.01, with z along the axis of Vzz. These counts move charge from anions to cations, so they compare only between sites with like neighbours, and to about 0.03 electron. A positive imbalance makes Vzz more positive, but uneven p orbitals, which aren't counted, often outweigh it.", "At Ti and Ni, a coarser mesh of k-points may change the gradient by up to a quarter, or by 0.04 × 10²¹ V/m² where it is small.", "The remaining notes are on the crystal's structure and ground state.", "Another structure of this formula, one from the Materials Project in space group Pmm2, lies 25 meV per atom below the crystal.", "The magnetic order is undecided, since the lowest states are too close to rank with confidence."]}, "run_times": {"this_property": ["Our DFT code, r²SCAN single point with electric field gradients, 2 runs (8 atoms, spin-polarised): 44 s (1,734 k-points) and 67 s (3,528 k-points) on 16 vCPUs (Intel Xeon).", "Our DFT code, r²SCAN single point (8 atoms, 1,936 k-points, spin-polarised): 47 s on 16 vCPUs (Intel Xeon).", "Together these used 42 vCPU-minutes."]}}